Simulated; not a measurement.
{"formula": "Cu2InGaO4", "space_group": "P-3m1", "property": "lattice thermal conductivity", "of": {"temperature_K": 600}, "method": {"name": "the phonons' Boltzmann equation with three-phonon, four-phonon and isotope scattering, and wave-like tunnelling between branches, on forces from r²SCAN", "program": "The DFT code, phono3py 4.13 and FourPhonon 1.3, with our own scripts for the force constants", "known_error": "In our test of r²SCAN near 300 K on 7 crystals with such strongly damped phonons, it was typically a factor of 1.4 from the measured value, and mostly too low."}, "notes": ["In and Ga are ordered here on sites with like surroundings, over which a real sample may mix them at random. The conductivity is the ordered model's. Scattering by disorder is left out, so the disordered alloy's may be several times lower, above all where it mixes unlike masses.", "The conductivity is a mean over directions, for the perfect lattice as it is at 0 K, whether or not that survives to this temperature.", "The force constants were fitted to the forces in 108 randomly displaced supercells, with Born charges found by perturbation theory with r²SCAN.", "The strongest bonds set the cubic forces' share, which says little of a loosely held atom.", "The carriers' medians are weighted by the heat that each mode carries, and that of the free path needn't be the product of the other two. These medians follow whichever modes still carry the heat, so more scattering can raise them.", "The carriers' speed along a direction is only its part that way, and the figures that name no direction are of the mean.", "Branches are counted from the lowest at each wavevector.", "The phonons' mesh has 1,445 wavevectors, and a listed mode's share of the heat is that of all its equivalent wavevectors together. The modes nearest Γ also stand for the longer waves that the mesh misses, so their shares, and those of the lowest frequencies, depend on the mesh. The four-phonon rates are sampled at random, so the lifetime and share of a mode that is scattered mostly that way can be far off.", "Tunnelling between branches is in the conductivity, and is left out of the shares of the heat and of the medians.", "The grains' walls are taken to scatter every phonon. The values by axis within one grain have the bulk crystal's tunnelling.", "An element's sites are numbered in the order in which the structure lists them.", "Wavevectors q are in the reciprocal axes of the conventional cell.", "The remaining notes are on the crystal's structure and ground state.", "r²SCAN binds monovalent Cu in oxides too weakly against divalent Cu and the metal, by about 0.1 eV for each Cu atom in our test against measurement. So it makes Cu₂O unstable against CuO and Cu, though the real one is stable.", "r²SCAN puts Cu's and Ag's filled d levels too high, so such a compound's gap is typically 0.8 to 1.5 eV too narrow, and can close."], "caution": "Some of these results are doubtful; see the notes after them.", "structure": {"cell": {"a": 3.132, "c": 11.548}, "sites": [["Cu", "2d", "1/3", "2/3", 0.2584], ["In", "1a", 0, 0, 0], ["Ga", "1b", 0, 0, 0.5], ["O", "2d", "1/3", "2/3", 0.0992], ["O", "2d", "1/3", "2/3", 0.4177]], "relaxed_in": "r²SCAN", "starting_structure": "a calculated one from the Open Quantum Materials Database"}, "values": {"conductivity_W_per_m_K": 6.2, "conductivity_by_axis_W_per_m_K": {"a": 4.6, "b": 4.6, "c": 9.4}, "isotopically_pure_conductivity_W_per_m_K": 6.2, "conductivity_in_100_nm_grains_W_per_m_K": 4.3, "conductivity_by_axis_within_one_100_nm_grain_W_per_m_K": {"a": 3.4, "b": 3.4, "c": 6.1}, "frequency_below_which_heat_is_carried_in_100_nm_grains_cm-1": {"50%": 95, "90%": 252}, "percent_of_heat_by_the_lowest_three_branches_in_100_nm_grains": 34, "lattice_thermal_diffusivity_mm2_per_s": 2.0, "isochoric_heat_capacity_MJ_per_m3_K": 3.16, "heat_carriers": {"median_free_path_nm": 29, "median_speed_km_per_s": 2.8, "median_lifetime_ps": 8.3, "percent_of_heat_capacity_that_carries_half_the_heat": 0.76}, "heat_carriers_along_the_best_direction": {"median_speed_km_per_s": 3.4, "median_lifetime_ps": 9.5, "percent_of_heat_capacity_that_carries_half_the_heat": 0.28}, "heat_carriers_along_the_worst_direction": {"median_speed_km_per_s": 2.0, "median_lifetime_ps": 6.4, "percent_of_heat_capacity_that_carries_half_the_heat": 0.69}, "frequency_below_which_heat_is_carried_cm-1": {"50%": 62, "90%": 183}, "percent_of_heat_by_frequency_cm-1": {"0 to 50": 36, "50 to 100": 30, "100 to 150": 16, "150 to 200": 9, "200 to 250": 2, "250 to 300": 2, "300 to 350": 0, "over 350": 5}, "percent_of_heat_by_branch": {"1": 19, "2": 17, "3": 7, "4": 11, "5": 18, "6": 3, "7 to 24": 24}, "modes_that_carry_the_most_heat": [{"branch": 1, "at": "q = (1/17, 0, 0)", "equivalent_wavevectors": 6, "frequency_cm-1": 14, "speed_km_per_s": 2.0, "lifetime_ps": 200, "percent_of_heat": 4.7}, {"branch": 5, "at": "q = (0, 0, 1/5)", "equivalent_wavevectors": 2, "frequency_cm-1": 47, "speed_km_per_s": 8.1, "lifetime_ps": 36, "percent_of_heat": 3.8}, {"branch": 4, "at": "q = (0, 1/17, 1/5)", "equivalent_wavevectors": 6, "frequency_cm-1": 55, "speed_km_per_s": 6.5, "lifetime_ps": 14, "percent_of_heat": 2.8}, {"branch": 2, "at": "q = (1/17, 1/17, 1/5)", "equivalent_wavevectors": 12, "frequency_cm-1": 43, "speed_km_per_s": 4.0, "lifetime_ps": 20, "percent_of_heat": 2.5}, {"branch": 2, "at": "q = (0, 0, 1/5)", "equivalent_wavevectors": 2, "frequency_cm-1": 12, "speed_km_per_s": 2.0, "lifetime_ps": 380, "percent_of_heat": 2.5}, {"branch": 1, "at": "q = (0, 0, 1/5)", "equivalent_wavevectors": 2, "frequency_cm-1": 12, "speed_km_per_s": 2.0, "lifetime_ps": 380, "percent_of_heat": 2.5}, {"branch": 3, "at": "q = (1/17, 0, 0)", "equivalent_wavevectors": 6, "frequency_cm-1": 40, "speed_km_per_s": 5.2, "lifetime_ps": 16, "percent_of_heat": 2.5}, {"branch": 4, "at": "q = (1/17, 0, 1/5)", "equivalent_wavevectors": 6, "frequency_cm-1": 54, "speed_km_per_s": 6.5, "lifetime_ps": 12, "percent_of_heat": 2.4}], "heat_capacity_weighted_anharmonic_linewidth_percent_of_frequency": 5.0, "cubic_forces_at_classical_thermal_displacements_percent_of_harmonic": 26, "four_phonon_percent_of_heat_carrying_phonons_scattering": 17, "tunnelling_percent_of_conductivity": 6}, "ground_state": {"method": "r²SCAN", "program": "dft", "energy_above_hull_meV_per_atom": 66, "magnetic_order": "none"}, "notes_on_the_results": {"notes": ["The conductivity would be 24% higher without four-phonon scattering, and unchanged in the relaxation-time approximation.", "Our own correction for the longest sound waves, which phono3py's mesh samples poorly, gives 11% of the conductivity.", "Tunnelling isn't calculated again for the mean values without four-phonon scattering, with one isotope of each element and in grains, but is held at 0.39 W/(m K).", "By the fitted force constants, the lowest optical mode at Γ is 46 cm⁻¹, moving the atoms mostly perpendicular to c, with 38% of its kinetic energy on In, 36% on Ga and 24% on O (14% on O2); and the lowest mode of the waves that double the cell, at A, is 28 cm⁻¹, moving the atoms mostly perpendicular to c, with 64% of its kinetic energy on In, 19% on Cu and 17% on O (17% on O1). Under 40 cm⁻¹ the fit can be off by tens of cm⁻¹, and can hide a weak instability.", "At 600 K its phonons are strongly damped. Heat then also shifts their frequencies, which is left out, and can change the value by a third or more.", "A separate calculation of its harmonic spectrum, by frozen waves, found no imaginary mode at its own wavevectors."]}, "run_times": {"this_property": ["Drawing of randomly displaced supercells: 1 s on 4 vCPUs (Intel Xeon).", "r²SCAN single point, 70 runs: from 14 s (24 atoms, 18 k-points) to 30 s (40 atoms, 12 k-points) on 4 vCPUs (AMD EPYC), summing to 27 min.", "r²SCAN single point, 42 runs: from 8 s (24 atoms, 50 k-points) to 24 s (40 atoms, 24 k-points) on 16 vCPUs, summing to 10 min.", "r²SCAN DFPT permittivity and Born charges with their ground state (8 atoms, 225 k-points, further k-points of its own for the field's response): 24 s on 16 vCPUs (Intel Xeon).", "phono3py and FourPhonon, phonon Boltzmann transport with three-phonon scattering and randomly sampled four-phonon processes, after a fit of force constants to given forces (8 atoms, 1,445 three-phonon q-points): 7.3 min on 16 vCPUs (AMD EPYC).", "Together these used 6.6 vCPU-hours."]}}